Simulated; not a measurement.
{"formula": "NaCeCuCl6", "space_group": "C2/c", "property": "band gap", "method": {"name": "HSE06, without phonons or spin–orbit coupling", "program": "dft", "known_error": "In our tests on 44 magnetic insulators of 3d metals, HSE06 missed the measured gap, mostly an edge of absorption, by 0.7 eV on average, and was usually too wide."}, "notes": ["Coordinates of k are in the reciprocal axes of the conventional cell.", "The remaining notes are on the crystal's structure and ground state.", "r²SCAN leaves the 4f electron of trivalent Ce at the Fermi level, which can make an insulator a metal. A partly filled 4f shell has several states in r²SCAN, and a calculation can end in one that is up to 0.1 eV per atom above the lowest. r²SCAN binds monovalent Cu in halides too weakly against divalent Cu and the metal, by 0.3 to 0.5 eV for each Cu atom in our tests against measurement. So it makes the real CuCl, CuBr and CuI unstable, and halides with less Cu too stable.", "Without a U, r²SCAN+rVV10 can turn an insulating oxide or halide with moments into a metal.", "r²SCAN+rVV10 can give a metal moments that are too large, or that the real one lacks, and can choose the wrong order."], "structure": {"cell": {"a": 6.741, "b": 11.125, "c": 12.174, "beta": 92.76}, "sites": [["Na", "4a", 0, 0, 0], ["Ce", "4e", 0, 0.3301, 0.25], ["Cu", "4e", 0, 0.6706, 0.25], ["Cl", "8f", 0.1428, 0.4791, 0.8704], ["Cl", "8f", 0.1577, 0.1793, 0.8626], ["Cl", "8f", 0.1825, 0.1679, 0.3783]], "relaxed_in": "r²SCAN+rVV10", "starting_structure": "a calculated one from the Alexandria database"}, "values": {"band_gap_eV": 1.27, "gap_type": "direct", "valence_top_at": "zone-boundary point k = (0, 1, 0)", "conduction_bottom_at": "zone-boundary point k = (0, 1, 0)", "least_direct_gap_eV": 1.27, "sizes_of_the_largest_moments_within_atomic_spheres_μB": {"Ce": 0.97, "Cu": 0.7}}, "ground_state": {"method": "r²SCAN+rVV10", "program": "dft", "energy_above_hull_meV_per_atom": 70, "band_gap_eV": 0.0, "magnetic_order": "ferrimagnetic", "kind_of_order_is_decided_in_this_method": false}, "notes_on_the_results": {"notes": ["Both edges belong to the spin of the positive moments.", "The valence bands are as high at the zone-boundary point k = (0.5, 0.5, 0), to within 0.01 eV.", "The structure was relaxed as a metal's, since r²SCAN+rVV10 leaves it no gap.", "The remaining notes are on the crystal's structure and ground state.", "The crystal's relaxation began in space group P-31c with 18 atoms in the primitive cell, and didn't keep that symmetry.", "The ground state's Fermi level lies less than 0.1 eV above a gap of about 0.7 eV, with 2 electrons between them for every 18 atoms, and about 0.1 eV below a gap of about 0.8 eV, with 2 holes between them for every 18 atoms."]}, "run_times": {"this_property": ["HSE06 single point with band energies, 2 runs (18 atoms, 32 k-points, spin-polarised): 64 min (bands at 7 k-points) and 72 min (bands at 8 k-points) on 32 vCPUs (Intel Xeon)."]}}